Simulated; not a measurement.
{"formula": "Hf4CoAuP2", "space_group": "Pm", "property": "Mössbauer parameters", "of": {"nucleus": "197Au"}, "method": {"name": "r²SCAN", "program": "dft", "known_error": "Those of linear gold(I) were 11 to 38% too small, and those of square-planar gold(III) up to 1.9 mm/s off, most of all where the measured one is near zero. These runs use the DFT code's usual PAW data, as the ground state did."}, "notes": ["The hyperfine field rests on the calculated magnetic order, leaves out its orbital and dipolar parts, which can be as large, and isn't given as a value. It has hardly been tested at this nucleus, and may be several times off.", "Spin–orbit coupling is left out, which can move the gradients at and beside Hf and Au. In our tests it moved some heavy elements' by next to nothing, and Bi's in Bi₂Se₃ by over half.", "The gradients are those of the magnetic state, whose order, uneven filling of the orbitals or slight distortion can give a site a gradient or an asymmetry that the structure's symmetry forbids.", "Where the asymmetry is near 1, the signs and Vzz's axis say little.", "The line was fitted to shifts from −1.47 to +2.45 mm/s, so one outside that range may be further off.", "The remaining notes are on the crystal's structure and ground state.", "r²SCAN puts the magnetic metals Cr, Fe and Co too low in energy beside many of their compounds, so one that has been made can seem unstable, most of all where that element is among its competing phases."], "caution": "The crystal's structure or ground state is in some doubt; see the notes after the results.", "structure": {"cell": {"a": 5.244, "b": 3.617, "c": 7.69, "beta": 109.39}, "sites": [["Hf", "1a", 0, 0, 0], ["Hf", "1a", 0.494, 0, 0.4522], ["Hf", "1b", 0.0562, 0.5, 0.6045], ["Hf", "1b", 0.5645, 0.5, 0.1331], ["Co", "1a", 0.9226, 0, 0.3482], ["Au", "1b", 0.6463, 0.5, 0.7542], ["P", "1a", 0.3839, 0, 0.8582], ["P", "1b", 0.1348, 0.5, 0.2623]], "relaxed_in": "r²SCAN", "starting_structure": "a calculated one from the Open Quantum Materials Database"}, "values": {"sites": {"Au": {"isomer_shift_mm_per_s": null, "quadrupole_splitting_mm_per_s": 3.39, "Vzz_1e21_V_per_m2": 28.2, "asymmetry": 0.93, "Vzz_axis": "along b", "contact_hyperfine_field_T": null}}}, "ground_state": {"method": "r²SCAN", "program": "dft", "energy_above_hull_meV_per_atom": 89, "magnetic_order": "antiferromagnetic", "kind_of_order_is_decided_in_this_method": false}, "notes_on_the_results": {"notes": ["The parameters are for atoms at rest. Velocities are for the γ ray of 77.3 keV. The splitting has the sign of eQVzz, for the ground level's tabulated quadrupole moment Q of +547 mb (Stone, IAEA, INDC(NDS)-0833, 2021).", "At Au the isomer shift comes out as +6.43 mm/s.", "At Au the calculation gives a contact hyperfine field of zero.", "By Löwdin's projections in the DFT code, Au's d orbitals hold 9.42 electrons, and dxy + dx²−y² − (dxz + dyz)/2 − dz² is −0.04, with z along the axis of Vzz. These counts move charge from anions to cations, so they compare only between sites with like neighbours, and to about 0.03 electron. A positive imbalance makes Vzz more positive, but uneven p orbitals, which aren't counted, often outweigh it.", "The isomer shift is against a source in Pt, from the density at the nucleus by a straight line that is fitted to the measured shifts of 12 sites. It misses those by nearly a fifth of their range, so the shift isn't given as a value.", "The remaining notes are on the crystal's structure and ground state.", "The magnetic order is undecided, since the lowest states are too close to rank with confidence. DFT often gives a metal weak moments that the real one lacks, so this one's may not be real."]}, "run_times": {"this_property": ["r²SCAN single point with electric field gradients (16 atoms, 700 k-points, spin-polarised): 8.2 min on 16 vCPUs (Intel Xeon).", "r²SCAN single point with electric field gradients on a coarser k-mesh as a check (16 atoms, 384 k-points, spin-polarised): 7.2 min on 16 vCPUs (Intel Xeon).", "r²SCAN single point (16 atoms, 320 k-points, spin-polarised): 3.0 min on 16 vCPUs (AMD EPYC).", "Together these used 4.9 vCPU-hours."]}}